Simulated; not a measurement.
{"formula": "Sr2CuNpO6", "space_group": "C2/m", "property": "electric field gradients and quadrupole couplings", "method": {"name": "r²SCAN+U (U = 3 eV on Cu)", "program": "dft", "known_error": "In our tests on 74 crystals, none a known magnet or with a U, 83 quadrupole couplings lay typically 10% from the measured ones, but small ones can be far off, and in four salts with nearly degenerate d orbitals Fe's Mössbauer splittings were mostly 1.6 to 3 times too large."}, "notes": ["The gradients are for atoms at rest. Vzz is the tensor's principal value of largest size. A coupling is the size of eQVzz/h, for the isotope's tabulated quadrupole moment Q (Stone, IAEA, INDC(NDS)-0833, 2021). A site's number counts its element's sites in the structure's order.", "Spin–orbit coupling is left out, which can move the gradients at and beside Np. In our tests it moved some heavy elements' by next to nothing, and Bi's in Bi₂Se₃ by over half.", "The gradients are those of the magnetic state, whose order, uneven filling of the orbitals or slight distortion can give a site a gradient or an asymmetry that the structure's symmetry forbids. Where it makes a site's atoms differ, the largest is given. An NQR line leaves out the hyperfine field of that order, which would split it.", "The remaining notes are on the crystal's structure and ground state.", "A partly filled 5f shell has several states in r²SCAN, and a calculation can end in one that is up to 0.1 eV per atom above the lowest, with another gap and another ranking of the magnetic orders.", "The ground state's moments on neptunium are the spins alone, without the orbital moments that spin–orbit coupling brings. The real moments on neptunium, and their order, may be quite different, or they may vanish.", "r²SCAN puts the filled 5f levels of neptunium too high and the empty ones too low, so the real gap may be much wider than r²SCAN's, as it was by 1.5 to 2 eV in our tests of three dioxides.", "With spin–orbit coupling a gap in r²SCAN+U is usually too narrow, so it needn't be nearer the real one than the gap without.", "r²SCAN+U can choose the wrong magnetic order, or give one to a crystal that really has none."], "caution": "The crystal's structure or ground state is in some doubt; see the notes after the results.", "structure": {"cell": {"a": 10.209, "b": 5.606, "c": 5.691, "beta": 122.01}, "sites": [["Sr", "4i", 0.2552, 0, 0.777], ["Cu", "2a", 0, 0, 0], ["Np", "2d", 0, 0.5, 0.5], ["O", "4i", 0.2765, 0, 0.3617], ["O", "8j", 0.0458, 0.2434, 0.803]], "relaxed_in": "r²SCAN+U (U = 3 eV on Cu)", "starting_structure": "a calculated one from the Alexandria database"}, "values": {"sites": {"Sr": {"Vzz_1e21_V_per_m2": -3.15, "asymmetry": 0.17, "isotope": "87Sr", "quadrupole_coupling_size_MHz": 23.2, "highest_NQR_line_MHz": 3.86}, "Cu": {"Vzz_1e21_V_per_m2": -15.4, "asymmetry": 0.06, "Vzz_axis": "at 90° to its shortest bond (to O)", "isotope": "63Cu", "quadrupole_coupling_size_MHz": 81.8, "highest_NQR_line_MHz": 40.9}, "Np": {"Vzz_1e21_V_per_m2": null}, "O1": {"Vzz_1e21_V_per_m2": 2.4, "asymmetry": 0.57, "isotope": "17O", "quadrupole_coupling_size_MHz": 1.49, "highest_NQR_line_MHz": 0.423}, "O2": {"Vzz_1e21_V_per_m2": 5.05, "asymmetry": 0.12, "isotope": "17O", "quadrupole_coupling_size_MHz": 3.13, "highest_NQR_line_MHz": 0.935}}}, "ground_state": {"method": "r²SCAN+U", "program": "dft", "energy_above_hull_meV_per_atom": 29, "magnetic_order": "antiferromagnetic"}, "notes_on_the_results": {"notes": ["In 10²¹ V/m², Vzz comes out as −23.9 (asymmetry 0.64) at Np. That isn't given as a value, since the f shell may be partly filled, and this calculation can't be relied on for which of its orbitals are filled.", "By Löwdin's projections, Cu's d orbitals hold 9.27 electrons, and dxy + dx²−y² − (dxz + dyz)/2 − dz² is −0.63, with z along the axis of Vzz. These counts move charge from anions to cations, so they compare only between sites with like neighbours, and to about 0.03 electron. A positive imbalance makes Vzz more positive, but uneven p orbitals, which aren't counted, often outweigh it.", "The remaining notes are on the crystal's structure and ground state.", "The electrons with a U may settle in several states, and this is the lowest that a search found in this cell."]}, "run_times": {"this_property": ["r²SCAN+U single point with electric field gradients (20 atoms, 150 k-points, spin-polarised): 53 s on 16 vCPUs (Intel Xeon).", "r²SCAN+U single point (20 atoms, 150 k-points, spin-polarised): 52 s on 16 vCPUs (Intel Xeon).", "Together these used 28 vCPU-minutes."]}}